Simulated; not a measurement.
{"material": "amorphous SiO₂/largely crystalline HfO₂ with an oxide layer of 50% Rb and 50% Sr, at 10.9×10¹⁴ cations/cm²", "family": "thinner and thicker dipole layers between amorphous silica and largely crystalline hafnia", "design": {"dopant": "Rb", "codopant": "Sr", "share": 50, "cations": 12}, "added_cations_1e14_per_cm2": {"Rb": 5.44, "Sr": 5.44}, "method": "Learned potentials made this structure. NEP89 quenched the two films, and PET-MAD relaxed them, and then, with every mass set to 25 u, melted the middle of the stack at 5000 K, held it at 3200 K for 4.5 ps, cooled it to 1400 K in 9 ps and then to 100 K, and relaxed it. r²SCAN at 500 eV (PAW, Γ point, dipole correction) then relaxed it for up to 12 steps, towards 0.12 eV/Å. Atoms tagged 0 stayed where the potentials put them, and those tagged 2 moved as one body. The undoped stacks' and crystalline oxides' values were calculated beforehand in the DFT code, with the same PAW files. A threshold shift is the vacuum step of a blank, which is the same stack with a layer of HfO₂, less this stack's. The blank's layer has as many cations as this one. What HSE06 adds to the blank is taken from a blank with eight. No cell was tested for whether bonds still join the silica to the hafnia.", "check_against_measurements": "At this dose the method failed its check. With La, Al and Y, mean shifts from the blank were 0.37 V off, where predicting no shift gives 0.29, though the three came out in the measured order. From the stack with no layer, which wasn't the check's zero, they were 0.20 V off. The measured values were interpolated or scaled from other doses, and the other elements and quantities are unchecked at this one. No measured shift was compared for Rb. Measured with Sr alone, in other stacks: the most negative of five caps of unknown dose (Kirsch et al., Applied Physics Letters, 2008), whose shifts were 0.25 to 0.6 V in size (Sivasubramani et al., VLSI Symposium 2007).", "limits": "There is no silicon channel, gate metal or fixed charge, and the layer was put at the interface by hand. The potentials have no explicit long-range electrostatics. PET-MAD's energies favour large dipoles more than r²SCAN's do, so it probably exaggerates differences between layers. The slab's free faces can set its gap. The melt's height is fixed by an assumed volume for each oxide, which the added thickness mostly repeats.", "note": "This is one small glass. Its step scatters from glass to glass by 0.6 to 1.2 V, depending on the layer, so only the mean of many is a prediction. A state's shares are as the DFT code divides it among the atoms, and another division would give other shares.", "zero_of_the_shifts": "The blank only adds HfO₂ to HfO₂, which should shift nothing, yet its vacuum step lies 0.41 ± 0.05 V from that of the stack with no layer, for an unknown cause. So the zero of these shifts is unsure by about that much, and those from the blank were mostly more negative than the measured ones.", "threshold_shift_of_all_cells_V": {"mean": -2.36, "standard_error": 0.113, "cells": 120, "mean_from_the_stack_with_no_layer": -1.944}, "r2SCAN": {"vacuum_step_hafnia_less_silica_eV": 0.975, "slab_gap_eV": 2.534, "highest_filled_state_shares": {"O": 0.94, "Si": 0.0, "Hf": 0.02, "Sr": 0.03, "Rb": 0.01}, "lowest_empty_state_shares": {"O": 0.67, "Si": 0.23, "Hf": 0.0, "Sr": 0.02, "Rb": 0.07}, "threshold_shift_V": -2.647, "largest_force_left_eV_per_angstrom": 0.056, "dopants": {"Rb": {"effective_coordination_number": 5.41, "oxygen_bond_angstrom": 2.909, "share_of_its_oxygens_on_Si": 0.79, "share_of_its_oxygens_on_Hf": 0.21}, "Sr": {"effective_coordination_number": 5.07, "oxygen_bond_angstrom": 2.487, "share_of_its_oxygens_on_Si": 0.4, "share_of_its_oxygens_on_Hf": 0.6}}, "Si_O_Si_bridges": 44, "oxygens_on_one_Si": 8, "O_O_bonds": 0}, "structure_from_the_learned_potentials": {"cell_angstrom": [10.5, 10.5, 31.0], "elements": "O O O O O Si Si O Si Si Si Si O O O O O O Si O O O Si O Si Si O Si Si O O O O O O Si O O O O Si O O O O Si Si Si O O O Si Si Si O O O O O O O Si O O O Si O O Si Si O O Hf O O O Hf Hf O O O O Hf O O Hf O O Hf O Hf O O O Hf O O O O O Hf Hf O O O O O O O Hf O O O O O O O Hf Hf Hf Hf O O O O O Hf O O Hf Hf O O Hf Hf O O Hf Hf O Hf Hf O O O Sr Sr O O Sr Rb O Rb Sr O Sr Sr Rb Rb Rb Rb O O O O", "tags": "000111011101001011000011101100111010001100010100101011000010011110001111122112112121112111222211122221122222211211121122211122222212112112111221111111111111111111111", "positions_angstrom": [[0.65, 7.372, 8.859], [7.923, 1.244, 9.087], [8.606, 9.774, 6.074], [2.642, 2.56, 13.223], [3.94, 6.928, 10.885], [7.406, 7.262, 10.163], [7.054, 9.508, 6.517], [4.538, 9.057, 12.467], [7.742, 2.854, 9.362], [4.653, 10.143, 13.748], [3.577, 5.791, 7.449], [2.775, 5.839, 10.547], [9.646, 9.429, 8.382], [1.666, 3.479, 5.522], [8.849, 8.012, 10.386], [0.365, 2.667, 7.62], [8.485, 3.389, 10.756], [4.271, 4.423, 14.06], [6.63, 6.561, 7.252], [2.725, 1.775, 7.144], [2.504, 6.864, 6.85], [7.392, 6.573, 8.697], [2.868, 4.169, 13.214], [2.346, 0.732, 11.507], [10.443, 5.324, 14.212], [6.426, 0.661, 8.825], [5.673, 0.568, 10.191], [7.177, 4.37, 11.158], [10.016, 9.482, 6.814], [9.395, 3.806, 5.75], [7.466, 5.932, 11.11], [5.715, 6.58, 13.356], [6.126, 8.207, 10.484], [0.58, 0.2, 6.631], [1.525, 4.833, 13.889], [1.262, 1.297, 7.634], [8.175, 3.65, 8.063], [7.003, 2.709, 5.823], [6.33, 3.595, 9.922], [3.403, 9.294, 10.103], [0.353, 3.848, 6.474], [1.536, 0.612, 9.062], [5.041, 6.431, 7.541], [8.202, 2.431, 14.971], [3.737, 4.37, 6.704], [1.992, 1.018, 13.147], [5.783, 1.675, 6.133], [3.136, 2.977, 6.138], [10.333, 6.872, 14.338], [4.432, 2.27, 5.405], [1.333, 6.12, 11.059], [7.929, 3.869, 6.476], [5.786, 5.085, 13.69], [2.05, 10.178, 10.301], [6.676, 9.743, 8.09], [6.801, 7.912, 6.347], [5.627, 1.62, 7.767], [6.175, 0.134, 5.691], [5.447, 0.94, 13.263], [0.434, 5.36, 7.09], [0.163, 8.031, 6.397], [10.201, 8.474, 9.584], [0.71, 9.27, 10.61], [9.693, 4.617, 15.607], [3.22, 4.505, 11.615], [0.928, 6.899, 7.303], [2.892, 5.455, 8.881], [7.207, 5.324, 6.365], [4.562, 8.429, 10.984], [8.44, 3.942, 14.651], [6.976, 4.758, 14.862], [3.022, 0.058, 13.984], [0.001, 2.55, 20.248], [1.542, 0.116, 23.582], [10.286, 8.222, 25.592], [6.797, 9.274, 21.582], [6.842, 7.789, 20.081], [3.289, 1.533, 24.065], [10.3, 9.342, 21.521], [10.36, 1.303, 21.955], [6.791, 0.163, 25.536], [5.006, 8.897, 19.81], [10.287, 6.782, 24.068], [1.623, 8.947, 19.74], [1.895, 3.696, 20.458], [8.534, 5.253, 21.55], [5.038, 7.896, 23.778], [3.28, 9.158, 21.663], [1.597, 10.338, 21.389], [4.803, 1.059, 19.723], [5.039, 9.369, 25.167], [8.55, 5.368, 23.582], [3.288, 0.164, 25.538], [8.535, 7.894, 23.78], [3.25, 2.394, 19.663], [3.268, 1.267, 21.887], [7.058, 3.993, 21.209], [6.785, 8.222, 25.594], [5.038, 2.648, 23.775], [6.79, 5.412, 25.537], [5.039, 4.119, 25.165], [1.393, 5.263, 21.561], [6.732, 7.411, 18.073], [10.291, 5.413, 25.542], [3.289, 5.414, 25.54], [3.289, 8.224, 25.592], [8.55, 0.116, 23.582], [1.541, 5.366, 23.583], [10.291, 0.162, 25.54], [10.3, 7.845, 19.942], [8.672, 1.567, 19.957], [8.539, 2.645, 23.78], [3.303, 6.171, 21.852], [6.791, 1.033, 18.101], [10.348, 7.243, 18.051], [1.538, 7.894, 23.781], [8.548, 6.449, 19.982], [3.287, 7.642, 20.03], [3.287, 6.784, 24.067], [6.786, 6.783, 24.068], [1.539, 9.369, 25.167], [8.534, 9.064, 19.76], [4.77, 3.61, 20.27], [10.161, 3.594, 18.579], [5.043, 0.12, 23.582], [10.29, 2.972, 25.589], [8.539, 9.368, 25.167], [6.787, 2.973, 25.591], [1.541, 2.645, 23.778], [1.541, 4.118, 25.167], [8.53, 10.452, 21.348], [3.291, 2.972, 25.592], [5.17, 6.374, 20.071], [5.282, 5.075, 21.515], [6.788, 1.535, 24.066], [10.286, 6.597, 21.947], [3.284, 3.336, 17.946], [8.542, 4.118, 25.166], [4.984, 10.353, 21.403], [6.693, 1.276, 21.75], [6.597, 2.288, 19.695], [10.29, 1.532, 24.065], [5.04, 5.369, 23.581], [1.489, 1.191, 19.757], [3.313, 7.026, 18.14], [5.054, 5.254, 17.997], [5.62, 9.513, 17.535], [6.346, 4.006, 12.492], [6.828, 6.513, 21.973], [8.749, 2.042, 17.337], [7.67, 7.977, 14.338], [5.181, 9.547, 15.13], [0.622, 3.467, 10.611], [1.47, 5.164, 17.966], [7.01, 3.729, 18.311], [4.659, 2.172, 11.439], [8.518, 5.743, 17.698], [5.263, 2.206, 15.851], [1.794, 8.004, 13.026], [1.536, 8.923, 16.796], [8.35, 0.875, 12.658], [9.288, 4.478, 13.299], [1.457, 6.432, 20.012], [10.137, 4.047, 21.556], [0.487, 0.832, 13.468]]}, "structure_after_r2SCAN": {"cell_angstrom": [10.5, 10.5, 31.0], "elements": "O O O O O Si Si O Si Si Si Si O O O O O O Si O O O Si O Si Si O Si Si O O O O O O Si O O O O Si O O O O Si Si Si O O O Si Si Si O O O O O O O Si O O O Si O O Si Si O O Hf O O O Hf Hf O O O O Hf O O Hf O O Hf O Hf O O O Hf O O O O O Hf Hf O O O O O O O Hf O O O O O O O Hf Hf Hf Hf O O O O O Hf O O Hf Hf O O Hf Hf O O Hf Hf O Hf Hf O O O Sr Sr O O Sr Rb O Rb Sr O Sr Sr Rb Rb Rb Rb O O O O", "tags": "000111011101001011000011101100111010001100010100101011000010011110001111122112112121112111222211122221122222211211121122211122222212112112111221111111111111111111111", "positions_angstrom": [[0.65, 7.372, 8.859], [7.923, 1.244, 9.087], [8.606, 9.774, 6.074], [2.676, 2.489, 13.18], [3.905, 6.862, 10.884], [7.388, 7.241, 10.174], [7.054, 9.508, 6.517], [4.455, 8.958, 12.467], [7.733, 2.853, 9.355], [4.609, 10.065, 13.729], [3.577, 5.791, 7.449], [2.743, 5.775, 10.546], [9.646, 9.429, 8.382], [1.666, 3.479, 5.522], [8.831, 8.007, 10.378], [0.365, 2.667, 7.62], [8.466, 3.366, 10.743], [4.24, 4.389, 14.018], [6.63, 6.561, 7.252], [2.725, 1.775, 7.144], [2.504, 6.864, 6.85], [7.392, 6.573, 8.697], [2.863, 4.099, 13.17], [2.374, 0.678, 11.487], [10.382, 5.153, 14.094], [6.426, 0.661, 8.825], [5.677, 0.548, 10.184], [7.163, 4.347, 11.148], [10.016, 9.482, 6.814], [9.395, 3.806, 5.75], [7.454, 5.907, 11.098], [5.769, 6.514, 13.406], [6.09, 8.16, 10.482], [0.58, 0.2, 6.631], [1.474, 4.723, 13.762], [1.262, 1.297, 7.634], [8.175, 3.65, 8.063], [7.003, 2.709, 5.823], [6.321, 3.595, 9.886], [3.384, 9.23, 10.062], [0.353, 3.848, 6.474], [1.536, 0.612, 9.062], [5.041, 6.431, 7.541], [8.216, 2.201, 14.61], [3.737, 4.37, 6.704], [1.994, 0.968, 13.122], [5.783, 1.675, 6.133], [3.136, 2.977, 6.138], [10.213, 6.675, 14.355], [4.432, 2.27, 5.405], [1.291, 6.04, 11.038], [7.929, 3.869, 6.476], [5.776, 5.006, 13.683], [2.054, 10.143, 10.286], [6.676, 9.743, 8.09], [6.801, 7.912, 6.347], [5.627, 1.62, 7.767], [6.175, 0.134, 5.691], [5.381, 0.844, 13.175], [0.434, 5.36, 7.09], [0.163, 8.031, 6.397], [10.188, 8.462, 9.585], [0.694, 9.264, 10.601], [9.717, 4.265, 15.389], [3.202, 4.434, 11.564], [0.928, 6.899, 7.303], [2.892, 5.455, 8.881], [7.207, 5.324, 6.365], [4.518, 8.36, 10.985], [8.401, 3.735, 14.449], [6.966, 4.557, 14.798], [2.97, -0.029, 13.966], [0.807, 2.324, 19.873], [2.36, -0.096, 23.284], [11.104, 8.009, 25.294], [7.622, 9.078, 21.298], [7.657, 7.62, 19.805], [4.107, 1.321, 23.768], [11.112, 9.13, 21.253], [11.181, 1.102, 21.625], [7.608, -0.049, 25.239], [5.804, 8.675, 19.591], [11.105, 6.569, 23.771], [2.455, 8.727, 19.511], [2.7, 3.468, 20.172], [9.34, 5.063, 21.254], [5.855, 7.684, 23.481], [4.096, 8.946, 21.419], [2.406, 10.136, 21.113], [5.607, 0.804, 19.391], [5.856, 9.157, 24.869], [9.367, 5.156, 23.285], [4.106, -0.048, 25.24], [9.353, 7.682, 23.483], [4.064, 2.167, 19.423], [4.086, 1.068, 21.569], [7.882, 3.801, 20.896], [7.602, 8.01, 25.297], [5.856, 2.435, 23.477], [7.608, 5.2, 25.24], [5.856, 3.907, 24.868], [2.185, 5.021, 21.276], [7.511, 7.344, 17.743], [11.109, 5.201, 25.244], [4.106, 5.202, 25.242], [4.107, 8.012, 25.295], [9.367, -0.096, 23.285], [2.358, 5.154, 23.285], [11.108, -0.05, 25.242], [11.121, 7.645, 19.711], [9.466, 1.382, 19.634], [9.357, 2.433, 23.482], [4.129, 5.95, 21.539], [7.573, 0.907, 17.756], [11.215, 7.079, 17.796], [2.356, 7.682, 23.484], [9.35, 6.275, 19.685], [4.105, 7.403, 19.824], [4.105, 6.572, 23.77], [7.604, 6.571, 23.771], [2.357, 9.157, 24.87], [9.358, 8.88, 19.486], [5.59, 3.358, 20.038], [11.049, 3.332, 18.172], [5.861, -0.092, 23.284], [11.108, 2.76, 25.292], [9.357, 9.156, 24.87], [7.605, 2.761, 25.293], [2.359, 2.432, 23.48], [2.359, 3.906, 24.869], [9.353, 10.271, 21.053], [4.109, 2.76, 25.294], [6.022, 6.15, 19.758], [6.109, 4.871, 21.222], [7.606, 1.323, 23.769], [11.092, 6.378, 21.649], [4.1, 3.127, 17.705], [9.36, 3.906, 24.869], [5.794, 10.15, 21.139], [7.5, 1.077, 21.437], [7.408, 2.109, 19.404], [11.108, 1.319, 23.768], [5.858, 5.157, 23.283], [2.316, 0.957, 19.437], [4.129, 6.83, 17.913], [5.887, 5.096, 17.674], [6.238, 9.493, 17.432], [6.282, 3.964, 12.434], [7.641, 6.318, 21.673], [9.439, 2.005, 16.921], [7.644, 7.829, 14.691], [5.172, 9.488, 15.101], [0.572, 3.287, 10.917], [2.34, 4.976, 17.738], [7.827, 3.587, 18.048], [4.636, 2.148, 11.417], [9.33, 5.722, 17.41], [5.658, 1.972, 15.764], [1.647, 7.933, 13.09], [2.486, 8.897, 16.782], [8.253, 0.546, 12.487], [9.201, 4.416, 13.121], [2.266, 6.212, 19.752], [10.919, 3.848, 21.146], [0.465, 0.87, 13.364]]}, "run_times": ["melt and quench of 2 cells with the learned potential PET-MAD, 64 runs (165 atoms): 2,137 to 5,387 s each on 4 vCPUs (AMD EPYC, Intel Xeon).", "r²SCAN relaxation, 121 runs (165 atoms): 129 to 1,321 s each on 16 vCPUs (AMD EPYC, Intel Xeon).", "HSE06 single point, 4 runs (165 atoms): 450 to 978 s each on 16 vCPUs (AMD EPYC, Intel Xeon)."]}